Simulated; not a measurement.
{"formula": "C10H14Br2ClN", "space_group": "P-1", "property": "relaxed structure and formation energy", "method": {"name": "r²SCAN+rVV10", "program": "dft", "known_error": "On molecular and organic crystals with hydrogen in our tests, none with a Hubbard U, it put 14 formation energies 0.1 eV per atom below their measured enthalpies, and made volumes 5% too small, on average. Its competing phases and elements may have used any of our builds. Put on one zero, their energies agreed within 0.13 meV per atom in nine of ten, but about one magnetic run in fifty ended in another state."}, "notes": ["The hull is built from a list of measured and predicted phases of these elements, in the same method. Most of those were relaxed by a learned potential and then loosely by DFT, which in a few left the potential's cell as it was.", "The formation energy leaves out zero-point energy, which matters with so much hydrogen, and in our tests those of compounds rich in N–H bonds lay 0.06 to 0.19 eV per atom below their measured enthalpies.", "The cohesive energy is relative to free atoms, and not to free molecules.", "An organic compound can lie far above the hull and still keep, since its bonds change only over high barriers.", "The groups are judged by their atoms' distances, and leave out bonds to metals.", "A label such as C1 counts that element's sites, in the structure's order.", "The formation energy is relative to graphite, H₂ molecules, N₂ molecules, solid Br₂ and Cl₂ molecules.", "Our list of phases has no other structure of this formula, so none was compared.", "In a crystal of molecules, the gap in r²SCAN+rVV10 was typically 35 to 45% narrower than by G₀W₀ in our tests."], "caution": "Some of these results are doubtful; see the notes after them.", "structure": {"cell": {"a": 5.09, "b": 8.833, "c": 13.283, "alpha": 83.34, "beta": 84.27, "gamma": 86.41}, "sites": [["C", "2i", 0.0436, 0.0392, 0.3288], ["C", "2i", -0.057, 0.2959, 0.9145], ["C", "2i", 0.0346, 0.1778, 0.3686], ["C", "2i", 0.0865, 0.8601, 0.12], ["C", "2i", 0.1312, 0.2874, 0.9973], ["C", "2i", 0.2505, 0.8542, 0.2109], ["C", "2i", 0.2394, 1.0057, 0.2523], ["C", "2i", 0.2158, 0.288, 0.3324], ["C", "2i", 0.4126, 0.1178, 0.2121], ["C", "2i", 0.3971, 0.2575, 0.2508], ["H", "2i", 0.057, 0.2146, 0.065], ["H", "2i", 0.1717, 0.7693, 0.271], ["H", "2i", 0.2317, 0.3981, 0.4606], ["H", "2i", 0.0145, 0.3725, 0.8478], ["H", "2i", 0.0986, 0.0449, 0.6412], ["H", "2i", 0.1732, 0.9374, 0.0563], ["H", "2i", 0.1108, 0.0896, 0.8585], ["H", "2i", 0.0458, 0.4977, 0.3743], ["H", "2i", 0.2508, 0.6554, 0.0584], ["H", "2i", 0.3261, 0.2392, -0.0288], ["H", "2i", 0.159, 0.3992, 1.0211], ["H", "2i", 0.4558, 0.8175, 0.1896], ["H", "2i", 0.3814, 0.4892, 0.3564], ["H", "2i", 0.5596, 0.0976, 0.1496], ["N", "2i", 0.2182, 0.4259, 0.3817], ["Br", "2i", 0.2348, 0.7809, 0.5278], ["Br", "2i", 0.3749, 0.5908, 0.8117], ["Cl", "2i", 0.2837, 0.3524, 0.6159]], "relaxed_in": "r²SCAN+rVV10", "before_relaxation": {"source": "a measured one from the Crystallography Open Database", "space_group": "P-1", "cell": {"a": 4.979, "b": 8.784, "c": 14.898, "alpha": 86.29, "beta": 87.58, "gamma": 87.17}, "sites": [["C", "2i", 0.0052, 0.0237, 0.3317], ["C", "2i", 0.007, 0.2949, 0.9139], ["C", "2i", 0.0129, 0.1589, 0.3732], ["C", "2i", 0.025, 0.8526, 0.1297], ["C", "2i", 0.156, 0.2844, 0.9977], ["C", "2i", 0.168, 0.8426, 0.2144], ["C", "2i", 0.172, 0.9922, 0.2584], ["C", "2i", 0.1896, 0.2703, 0.3423], ["C", "2i", 0.3436, 0.1072, 0.2252], ["C", "2i", 0.3491, 0.2419, 0.2659], ["H", "2i", 0.0302, 0.2869, 0.0484], ["H", "2i", 0.0841, 0.7683, 0.2562], ["H", "2i", 0.0895, 0.4061, 0.4376], ["H", "2i", 0.0983, 0.3641, 0.8707], ["H", "2i", 0.1159, 0.0483, 0.6463], ["H", "2i", 0.1187, 0.921, 0.0869], ["H", "2i", 0.1534, 0.1011, 0.8588], ["H", "2i", 0.1696, 0.4901, 0.3543], ["H", "2i", 0.1709, 0.6597, 0.0734], ["H", "2i", 0.2628, 0.1905, 0.0015], ["H", "2i", 0.2705, 0.369, 0.9979], ["H", "2i", 0.3524, 0.8057, 0.2024], ["H", "2i", 0.3727, 0.413, 0.4105], ["H", "2i", 0.4553, 0.0913, 0.1747], ["N", "2i", 0.2071, 0.4084, 0.3909], ["Br", "2i", 0.2283, 0.8051, 0.5275], ["Br", "2i", 0.4217, 0.606, 0.7864], ["Cl", "2i", 0.3, 0.3655, 0.6033]]}}, "values": {"formation_energy_eV_per_atom": -0.156, "energy_above_hull_meV_per_atom": 129, "cohesive_energy_eV_per_atom": 4.4, "band_gap_eV": 3.91, "gap_is_direct": false, "least_direct_gap_eV": 4.05, "density_g_per_cm3": 1.94, "volume_Å3_per_atom": 10.53, "magnetic_order": "none", "covalent_groups_of_non_metals_per_formula_unit": {"C10H14Br2N": 1}, "dimensions_of_bonding": 0, "is_polar": false, "nearest_neighbours_Å": {"H–N": 1.04, "C–H": 1.08, "C–C": 1.39, "C–Br": 1.89, "H–Cl": 2.07}, "neighbours": {"C1 and C9": "1 H at 1.08 Å and 2 C at 1.39 Å (C–C–C 120°)", "C2, C4 and C6": "2 H at 1.09 to 1.10 Å (106 to 107° apart) and 2 C at 1.50 to 1.53 Å (C–C–C 111 to 113°)", "C3 and C10": "2 C at 1.39 Å (121° apart) and 1 Br at 1.89 Å", "C5": "3 H at 1.09 Å and 1 C at 1.52 Å", "C7": "3 C (2 at 1.39 and 1 at 1.50 Å)", "C8": "2 C at 1.39 Å and 1 N at 1.45 Å", "H1, H2, H4, H5, H6, H7, H9, H10, H11, H12 and H14": "1 C at 1.08 to 1.10 Å", "H3 and H8": "1 N at 1.06 Å, facing 1 Cl at 2.07 to 2.10 Å (N–H···Cl 170 to 176°)", "H13": "1 N at 1.04 Å, facing 1 Cl at 2.35 Å (N–H···Cl 152°)", "N": "3 H (1 at 1.04 and 2 at 1.06 Å) and 1 C at 1.45 Å", "Br1 and Br2": "1 C at 1.89 Å", "Cl": "2 H at 2.07 and 2.10 Å (81° apart)"}, "lowest_mixture_of_other_formulas": [{"formula": "CH4", "space_group": "I-43m", "share_of_atoms": 0.357, "formation_energy_eV_per_atom": -0.258, "structure_is_from": "the Materials Project"}, {"formula": "C", "share_of_atoms": 0.286}, {"formula": "NH4Br", "space_group": "P-43m", "share_of_atoms": 0.214, "formation_energy_eV_per_atom": -0.6, "structure_is_from": "the Materials Project"}, {"formula": "HBr", "space_group": "Cmc2_1", "share_of_atoms": 0.071, "formation_energy_eV_per_atom": -0.264, "structure_is_from": "the Materials Project"}, {"formula": "HCl", "space_group": "Cmc2_1", "share_of_atoms": 0.071, "formation_energy_eV_per_atom": -0.632, "structure_is_from": "the Materials Project"}], "energy_above_that_mixture_meV_per_atom": 129}, "measured": ["The calculation began from the structure of COD 2228547 (Zhao and Feng, Acta Crystallographica E, 2010, doi:10.1107/S1600536810047811)."], "notes_on_the_results": {"notes": ["DFT reaches this structure both by itself and after a learned potential has taken the relaxation's first steps. No distortion of lower symmetry was looked for, except any that an order of spins or orbitals brings, so the crystal may be unstable against one.", "The crystal's relaxation moved far from the starting structure.", "Its volume ends 9% smaller and its cell's c ends 11% shorter than in the measured structure from which it began. The calculation leaves out thermal and zero-point expansion.", "The strongest bonds, judged by their lengths, form separate C₁₀H₁₄NBr₂ groups and single Cl atoms, and the shortest contact between those is H–Cl at 2.07 Å. Between atoms other than H it is N–Cl at 3.12 Å.", "No moments survive from a start with parallel spins.", "The band gap is indirect, from a point near k = (0.34, 0.51, 0.02) to Γ. The least direct gap lies at a point near k = (0.39, 0.39, 0.12). Here k is in the reciprocal axes of the conventional cell."]}, "run_times": {"relaxation_and_ground_state": ["The learned potential PET-MAD, first guess at the structure, which DFT may not use (56 atoms): 51 s on 4 vCPUs (AMD EPYC).", "r²SCAN+rVV10 single point, 2 runs (56 atoms, spin-polarised): 10 s (16 k-points) and 20 s (20 k-points) on 16 vCPUs (Intel Xeon).", "r²SCAN+rVV10 relaxation, 4 runs (56 atoms): from 5 s (12 k-points, 2 steps) to 50 s (20 k-points, 14 steps) on 16 vCPUs, summing to 2.0 min.", "r²SCAN+rVV10 single point with band energies, 3 runs (56 atoms, 20 k-points): from 16 s (bands at 17 k-points) to 26 s (bands at 42 k-points) on 16 vCPUs (Intel Xeon), summing to 63 s.", "Together these used 61 vCPU-minutes."]}}